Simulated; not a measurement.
{"what": "Modifying a surface, as before an etch: OH replaced by F, on a rearranged form of hydroxylated β-Ga₂O₃(010), with terminal OH and bridging OH", "coverage": "3 exchanges in the cell, which is 2.2 per nm², or 3/2 for each (1×1) cell of the unreconstructed face", "series": "The coverage changes, through 1, 3, 7 and 10 in the cell.", "method": "Plane-wave PAW DFT in our DFT code, with a smooth cutoff centred on 570 eV, a Γ-centred 2×2 mesh, a dipole correction, and Gaussian smearing of 0.02 eV, extrapolated to zero. Slabs and gases were relaxed in r²SCAN+rVV10. RPBE, rev-vdW-DF2 and HSE06 are single points on the r²SCAN+rVV10 structures and lattice, and of those only rev-vdW-DF2 has dispersion. The cell keeps the untreated lattice, so a modified layer can be strained. Energies have no zero-point, thermal or spin–orbit terms, and none is a barrier. Each slab's energy had a search for lower electronic states, spin-polarised ones included (a lighter one in HSE06). Each gas is the lowest of a few shapes, in each functional's own lowest spin, which needn't be the measured ground state.", "starting_surface": "Ga₄₈H₃₂O₈₈, over 137.4 Å². The slab was cut from the bulk crystal, with 6 planes, of which the lowest 2 are held. Water was split on it, at places that were sought with the learned potential PET-MAD and ranked in r²SCAN+rVV10. Its back has the same ending, which is held too. All that, and any count in its name, describes the surface as it was first made. A further search with nothing added, on learned potentials and then in DFT, found a rearranged form, which is the start here. Its energy against the first, in eV a cell, is -0.88 in r²SCAN+rVV10, +0.19 in RPBE and -0.45 in rev-vdW-DF2. Back bonds broken: 10 Ga–O. New ones: 11 Ga–O. It has 6 fewer OH and 3 more H₂O. Atoms other than H, N, O, S and halogens that lie over 1.2 Å from the first places that they best match: 7 Ga (up to 1.9 Å). A real surface needn't have this form.", "search": "Basin hopping with short anneals, on the learned potentials PET-MAD-XS and PET-MAD-S (1.6), which have no spin, tried 4,865 structures, with the added atoms on the surface, in its bonds and beneath it. The lowest from a search that began on the surface as it was first made was a start and a candidate too. The lowest structures with other added elements were also tried here, first on a learned potential. The surface's own atoms could move, but none was added or lost beyond the exchange, which fixes only the net composition. A structure didn't count if a molecule had come off (but for a hydride that hydrogen bonds hold), if two like added atoms had bonded, if one lay among the held atoms, or if it stood over 6 Å above the starting top. DFT calculated 18 of them and relaxed 16, with PET-MAD-S choosing the optimiser's steps. The lowest in this cell needn't be the real surface's form, nor one that it can reach.", "known_errors": "This surface's values haven't been checked against measurements. On elemental metals, r²SCAN+rVV10 overbound 14 measured adatoms by a mean 12% of their bonds (0.41 eV), and RPBE erred by 5%. Against nine measured enthalpies of reactions among main-group gases, the bare electronic energies were off by a mean 2% (0.16 eV) in r²SCAN+rVV10, 8% in RPBE, 5% in rev-vdW-DF2 and 2% in HSE06. Against four of tungsten's fluorides, which also lack spin–orbit coupling, r²SCAN+rVV10 overbound by a mean 7% (0.9 eV). Removal energies haven't been checked against measurements, and aren't etch rates. They can jump by several eV between coverages, with how well the hole heals. Of about 1,600 whose remaining atoms another calculation also reached, a fifth were over 10% lower with the rest in its lowest known form. RPBE's removal energies can be far below the others'. In one test each on Si, TiN and HfO₂, relaxing the slabs in RPBE at its own volume raised them by 1, 5 and 19% (up to 0.65 eV), which closed under a fifth of that difference. A second search, twice as hard and from another seed, ended over 0.05 eV a cell above or below the first in 3 of 78 plain overlayers, and in 33 of 76 rebuilt layers. Those 33 differed by a median 3% of the mean reaction energy (0.04 eV), and four by over 10%. On the same structures and one k-point, VASP differed from our DFT code by a mean 0.7% in both 173 reaction energies (0.01 eV) and 100 removal energies (0.03 eV).", "lowest_structure_in_r²SCAN+rVV10": "The added atoms lie on the surface, and break none of its back bonds.", "reaction_energies_eV (negative is downhill)": [{"reaction": "OH(surface) + HF(g) → F(surface) + H₂O(g)", "mean_from_the_starting_surface": {"r²SCAN+rVV10": -0.36, "RPBE": -0.45, "rev-vdW-DF2": -0.32, "HSE06": -0.4}, "methods_on_its_sign": "they agree", "mean_from_1_to_3_in_the_cell": {"r²SCAN+rVV10": -0.31, "RPBE": -0.37, "rev-vdW-DF2": -0.26, "HSE06": -0.32}}, {"reaction": "OH(surface) + 1/2 F₂(g) → F(surface) + 1/2 O₂(g) + 1/2 H₂(g)", "mean_from_the_starting_surface": {"r²SCAN+rVV10": -0.69, "RPBE": -0.79, "rev-vdW-DF2": -0.6, "HSE06": -0.69}, "methods_on_its_sign": "they agree"}], "taking_off_an_atom": {"about": "The energy to take one atom of the surface into the gas, alone or with ligands from within 5 Å. PET-MAD-S ranked up to 12 unlike atoms that have enough within that reach, mostly with only their own and the nearest others, and DFT relaxed what the easiest of those left behind. That had no further search, so each value is an upper bound on its reaction's energy in this cell. A lone atom was taken from a modified site. Bonds and moves are net changes, since a like atom can drop into the hole. Only these products were tried.", "from_this_surface": [{"leaves_as": "GaF₃(g)", "its_unpaired_electrons_in_r²SCAN+rVV10": 0, "energy_eV": {"r²SCAN+rVV10": 6.41, "RPBE": 3.56, "rev-vdW-DF2": 5.28, "HSE06": 5.33}, "methods_on_the_sign": "they agree", "bonds_cut": {"Ga–O": 4, "Ga–F": 3}, "its_ligands": "It had 2 of its 3 ligands, and took 1 from other atoms.", "atoms_tried": 2, "largest_move_of_the_rest_Å": 1.75}]}, "the_modified_layer": {"about": "All in r²SCAN+rVV10, as means over each group. For the surface's own atoms, two numbers are the values before and after the modification. Bonds are judged by distance. A back bond joins two of the starting surface's atoms, other than H and terminal groups, and counts as broken once it's 25% longer or another atom has gone into it. ICOHP (more negative for a stronger covalent bond, and not a bond energy) and the bond order ICOBI come from our DFT code's own, still provisional projection, and compare only between bonds of the same elements. Bader's charges are left out where their basins are in doubt. Löwdin's depend on the projection, and show only trends.", "added_atoms": [{"atoms": "2 F, bonded to 2 Ga", "height_over_those_Å": 0.94, "Bader_charge_e": -0.78, "Löwdin_charge_e": -0.46, "F–Ga": {"length_Å": 1.949, "range_Å": [1.91, 1.97], "ICOHP_eV": -4.22, "ICOBI": 0.35}}, {"atoms": "1 F, bonded to 1 Ga", "height_over_those_Å": 1.28, "Bader_charge_e": -0.77, "Löwdin_charge_e": -0.52, "F–Ga": {"length_Å": 1.829, "ICOHP_eV": -5.99, "ICOBI": 0.53}}], "lowest_and_highest_added_atom_over_the_starting_top_Å": [-2.25, -0.84], "mean_distance_to_the_nearest_like_added_atom_Å": {"F": 3.24}, "the_surface's_atoms": [{"atoms": "3 Ga, bonded to 1 F of the added atoms", "rise_Å": -0.02, "Bader_charge_e": [2.0, 2.03], "change_of_Löwdin_charge_e": 0.05, "back_bonds_an_atom": {"before": 5.0, "kept": 4.3, "lost_in_the_exchange": 0.7}, "kept_back_bonds": {"to": "O", "length_Å": [1.936, 1.925], "ICOHP_eV": [-4.91, -5.02], "ICOBI": [0.481, 0.492]}}, {"atoms": "1 Ga, bonded to 2 F of the added atoms", "rise_Å": -0.06, "Bader_charge_e": [2.02, 2.07], "change_of_Löwdin_charge_e": 0.07, "back_bonds_an_atom": {"before": 6.0, "kept": 4.0, "lost_in_the_exchange": 2.0}, "kept_back_bonds": {"to": "O", "length_Å": [1.988, 1.953], "ICOHP_eV": [-4.28, -4.6], "ICOBI": [0.419, 0.45]}}], "broken_back_bonds_in_the_cell": 0}, "levels_eV": {"about": "The edges are the highest filled and lowest empty levels on the mesh, from the vacuum over the top face. The whole slab's are often states of its untreated back, so the upper half's take only levels with a third or more of their weight above about the starting slab's middle, and can jump by 1 eV or more as a level crosses that share. They are a thin slab's, which may be surface states, and aren't the bulk's ionisation energy or electron affinity.", "edges": {"r²SCAN+rVV10": {"before": {"whole_slab": [-6.31, -2.84], "upper_half": [-6.39, -2.84]}, "after": {"whole_slab": [-6.79, -3.32], "upper_half": [-6.84, -3.32]}}, "HSE06": {"before": {"whole_slab": [-7.13, -2.46], "upper_half": [-7.17, -2.46]}, "after": {"whole_slab": [-7.63, -2.95], "upper_half": [-7.72, -2.95]}}}, "rise_of_the_vacuum_level_over_the_held_atoms'_potential": {"r²SCAN+rVV10": 0.49, "RPBE": 0.48, "rev-vdW-DF2": 0.48, "HSE06": 0.51}}, "other_structures": {"others_that_r²SCAN+rVV10_relaxed_to_within_0.01_to_0.2_eV_a_cell": 6, "some_with_other_sites_or_bonds (which needn't be the next lowest)": [{"r²SCAN+rVV10_energy_above_this_one_eV_a_cell": 0.14, "added_atoms": "2 F bonded to 1 Ga; 1 F bonded to 2 Ga. Broken bonds of the surface's own: 0."}, {"r²SCAN+rVV10_energy_above_this_one_eV_a_cell": 0.23, "added_atoms": "2 F bonded to 1 Ga; 1 F bonded to 2 Ga. Broken bonds of the surface's own: 2. New ones: 1."}]}, "structure": {"about": "Relaxed in r²SCAN+rVV10, in Cartesian Å, and without its 85 deepest atoms.", "cell": [[11.595, 0.0, 0.0], [-2.913, 11.854, 0.0], [0.0, 0.0, 31.0]], "added": ["F 10.17 0.08 12.94", "F 10.11 4.22 12.84", "F 8.61 9.94 11.52"], "others": ["H 1.42 0.53 13.57", "H 7.28 0.75 13.53", "H 1.43 11.03 13.49", "O 4.34 11.79 13.01", "O 1.40 11.85 12.99", "O -1.54 11.63 12.96", "O -1.54 8.05 12.95", "O 4.17 4.17 12.92", "H -1.98 8.92 12.91", "O 4.59 7.66 12.91", "H 3.74 7.16 12.82", "H 5.02 4.69 12.77", "H 9.35 7.36 12.67", "H 3.50 4.84 12.58", "H 5.23 6.96 12.52", "H -0.49 5.60 12.34", "H 1.80 6.03 12.10", "H 6.90 5.90 12.04", "H 8.98 5.46 12.01", "O 2.75 6.16 11.90", "O 5.94 5.71 11.87", "O 8.54 6.31 11.85", "Ga 5.79 0.00 11.75", "Ga -0.05 11.72 11.70", "Ga 8.68 0.01 11.69", "O 0.05 6.10 11.69", "Ga 0.00 0.06 11.66", "O 8.57 1.91 11.57", "O 5.79 1.93 11.57", "O 2.75 1.82 11.57", "Ga 10.05 2.92 11.56", "O 0.01 1.96 11.56", "O 2.92 9.92 11.55", "O 5.95 9.99 11.55", "O 0.19 9.81 11.53", "Ga 4.48 8.99 11.52", "Ga 4.21 2.83 11.52", "Ga -0.30 8.06 11.42", "O -1.47 11.85 10.29", "O 7.24 11.81 10.29", "O 1.42 11.79 10.28", "O 7.25 0.07 10.28", "Ga 1.39 2.10 10.22", "Ga 7.17 2.10 10.21", "Ga 2.81 6.85 10.17", "Ga 1.57 9.82 10.16", "Ga 5.89 4.98 10.15", "O 1.25 7.88 10.12", "Ga 7.24 9.80 10.12", "Ga 8.59 6.96 10.11", "O 10.11 4.06 10.10", "O 4.31 4.02 10.09", "Ga 0.08 4.99 10.08", "O 4.34 7.84 10.07", "O 1.59 3.99 10.07", "O 7.39 3.97 10.03", "O 7.07 7.94 10.01", "O -1.41 7.87 9.97", "Ga 4.35 1.02 8.76", "Ga 10.15 1.04 8.74", "Ga -1.46 10.80 8.74", "Ga 4.32 10.88 8.72", "O 0.16 1.92 8.71", "O 5.94 1.92 8.70", "O 2.79 2.06 8.69", "O 8.52 9.94 8.69", "O 8.60 2.06 8.67", "O 2.76 9.92 8.67", "O 5.86 9.82 8.64", "O 0.11 9.79 8.63", "Ga 2.98 4.05 8.62", "Ga 8.76 4.06 8.62", "Ga 5.68 7.81 8.61", "O 2.85 5.96 8.59", "O 5.79 5.91 8.59", "O 8.66 5.97 8.58", "O 0.02 5.93 8.53"]}, "run_times": ["r²SCAN+rVV10 relaxation of the starting surface in our DFT code, with other functionals' single points, 2 runs (168 atoms): 1,103 to 1,606 s each on 16 vCPUs (AMD EPYC, Intel Xeon Platinum 8488C).", "r²SCAN+rVV10 relaxations of a gas in our DFT code, with other functionals' single points, 6 runs (2 to 4 atoms): 29 to 1,851 s each on 8 vCPUs (AMD EPYC, Intel Xeon).", "r²SCAN+rVV10 relaxations with the treatment undone, in our DFT code (168 atoms): 658 s on 16 vCPUs (Intel Xeon 6975P-C).", "HSE06 single points in our DFT code, from r²SCAN+rVV10's states, 2 runs (165 to 168 atoms): 64 to 98 s each on one H100.", "basin hopping on the learned potentials PET-MAD-XS and PET-MAD-S (1.6), 3 runs (165 atoms): 2,767 to 5,041 s each on 16 vCPUs (Intel Xeon).", "r²SCAN+rVV10 relaxations of a coverage's candidates in our DFT code, with other functionals' single points (165 atoms): 6,438 s on 16 vCPUs (AMD EPYC 9755).", "relaxations with a learned potential, and not DFT, 2 runs (165 atoms): 2 s each on one shared H100.", "r²SCAN+rVV10 relaxations of the surfaces that products leave behind, in our DFT code, with other functionals' single points (161 atoms): 1,384 s on 16 vCPUs (AMD EPYC 9755)."]}